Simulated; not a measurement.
{"formula": "Zr4Pd2In5", "space_group": "P2/m", "property": "relaxed structure and formation energy", "method": {"name": "r²SCAN", "program": "dft", "known_error": "On alloys and other crystals with few anions or none in our tests, it missed measured formation enthalpies by 0.05 eV per atom and volumes by 1.5% on average. Its competing phases and elements may have used any of our builds. Put on one zero, their energies agreed within 0.13 meV per atom in nine of ten, but about one magnetic run in fifty ended in another state."}, "notes": ["A learned potential took the relaxation's first steps, and DFT finished it. No distortion of lower symmetry was looked for, except any that an order of spins or orbitals brings, so the crystal may be unstable against one.", "The hull is built from a list of measured and predicted phases of these elements, in the same method. Most of those were relaxed by a learned potential and then loosely by DFT, which in a few left the potential's cell as it was.", "In our tests the cohesive energies of 22 transition metals missed by 0.4 eV per atom on average, and a compound carries its elements' errors in proportion.", "The states at the Fermi level are averaged over about 0.1 eV.", "A label such as Zr1 counts that element's sites, in the structure's order.", "The formation energy is relative to ω-Zr (lower in r²SCAN than its usual form), fcc Pd (ferromagnetic in r²SCAN, unlike the real metal; the moments lower that metal by about 10 meV per Pd atom) and tetragonal In.", "Our list of phases has no other structure of this formula, so none was compared."], "caution": "Some of these results are doubtful; see the notes after them.", "structure": {"cell": {"a": 7.547, "b": 3.223, "c": 9.572, "beta": 94.53}, "sites": [["Zr", "2m", 0.2618, 0, 0.5583], ["Zr", "2m", 0.3253, 0, 0.1305], ["Pd", "2n", 0.4305, 0.5, 0.3627], ["In", "1b", 0, 0.5, 0], ["In", "2n", 0.0489, 0.5, 0.3171], ["In", "2n", 0.3248, 0.5, 0.847]], "relaxed_in": "r²SCAN", "before_relaxation": {"source": "a calculated one from the Alexandria database", "space_group": "P2/m", "cell": {"a": 7.595, "b": 3.209, "c": 9.669, "beta": 94.09}, "sites": [["Zr", "2m", 0.2598, 0, 0.5588], ["Zr", "2m", 0.3254, 0, 0.1281], ["Pd", "2n", 0.43, 0.5, 0.3641], ["In", "1b", 0, 0.5, 0], ["In", "2n", 0.0504, 0.5, 0.3169], ["In", "2n", 0.3251, 0.5, 0.8461]]}}, "values": {"formation_energy_eV_per_atom": -0.512, "energy_above_hull_meV_per_atom": 52, "cohesive_energy_eV_per_atom": 4.42, "band_gap_eV": 0.0, "states_at_fermi_level_per_eV_per_atom": 0.47, "unenhanced_sommerfeld_coefficient_mJ_per_K2_per_mol_of_atoms": 1.11, "density_g_per_cm3": 8.24, "volume_Å3_per_atom": 21.1, "magnetic_order": "antiferromagnetic", "kind_of_order_is_decided_in_this_method": true, "net_moment_μB_per_formula_unit": 0.0, "dimensions_of_bonding": 3, "is_polar": false, "nearest_neighbours_Å": {"Pd–Pd": 2.75, "Zr–Pd": 2.81, "Pd–In": 2.83, "In–In": 2.95}, "neighbours": {"Zr1": "4 Pd (2 at 2.85 and 2 at 2.88 Å), 6 In (2 at 3.15, 2 at 3.16 and 2 at 3.20 Å) and 2 Zr at 3.22 Å", "Zr2": "2 Pd at 2.81 Å, 8 In at 3.09 to 3.28 Å and 3 Zr (2 at 3.22 and 1 at 3.77 Å)", "Pd": "3 Pd (1 at 2.75 and 2 at 3.22 Å), 6 Zr (2 at 2.81, 2 at 2.85 and 2 at 2.88 Å) and 2 In at 2.83 and 2.88 Å", "In1": "6 In (2 at 2.95, 2 at 3.03 and 2 at 3.22 Å) and 4 Zr at 3.11 Å", "In2": "1 Pd at 2.88 Å, 5 In (4 at 3.03 to 3.22 and 1 at 3.63 Å) and 6 Zr (2 at 3.15, 2 at 3.16 and 2 at 3.28 Å)", "In3": "1 Pd at 2.83 Å, 4 In (1 at 2.95, 1 at 3.12 and 2 at 3.22 Å) and 6 Zr (2 at 3.09, 2 at 3.16 and 2 at 3.20 Å)"}, "lowest_mixture_of_other_formulas": [{"formula": "ZrPdIn", "space_group": "P-62c", "share_of_atoms": 0.545, "formation_energy_eV_per_atom": -0.683, "structure_is_from": "our own calculations"}, {"formula": "Zr2In3", "space_group": "P4/m", "share_of_atoms": 0.455, "formation_energy_eV_per_atom": -0.42, "structure_is_from": "Alexandria"}], "energy_above_that_mixture_meV_per_atom": 52}, "notes_on_the_results": {"notes": ["DFT often gives a metal weak moments that the real one lacks, so this one's may not be real."]}, "run_times": {"relaxation_and_ground_state": ["The learned potential PET-MAD, first guess at the structure, which DFT may not use (11 atoms): 13 s on 4 vCPUs (Intel Xeon).", "r²SCAN single point, 2 runs (11 atoms): 23 s (144 k-points, light settings) and 30 s (48 k-points, spin-polarised) on 4 vCPUs (Intel Xeon).", "r²SCAN single point, 26 runs (spin-polarised): from 9 s (11 atoms, 144 k-points, light settings) to 4.1 min (44 atoms, 36 k-points, light settings) on 16 vCPUs, summing to 23 min.", "r²SCAN relaxation, 3 runs (spin-polarised): from 24 s (11 atoms, 168 k-points, 6 steps) to 61 s (22 atoms, 216 k-points, 5 steps) on 16 vCPUs (AMD EPYC), summing to 2.2 min.", "r²SCAN single point with band energies (22 atoms, 216 k-points, bands at 168 k-points, spin-polarised): 83 s on 16 vCPUs (AMD EPYC).", "Together these used 7.2 vCPU-hours."]}}